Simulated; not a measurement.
{"formula": "AgTi4Se8", "space_group": "R-3m", "property": "Bader charges", "method": {"name": "r²SCAN, with Bader's analysis of the density", "program": "our DFT code", "known_error": "In our tests on over 100 crystals, our DFT code's and VASP's mean charges of an element differed by 0.01 e in the median, and by about 0.3 e at most, in perchlorates, where our DFT code's match a calculation with all the electrons."}, "notes": ["A Bader charge is not an oxidation state: in a salt it's usually smaller, and in an alloy it also counts how the atoms share the space.", "Our own script averages the atoms' charges, and gives any maximum of the density on a bond between two like atoms of a non-metal or metalloid to those atoms.", "Electrons between the atoms, as in an electride, count as an atom's unless the density has a maximum there."], "caution": "The crystal's structure or ground state is in some doubt; see the notes after the results.", "values": {"mean_charges_e": {"Ag": 0.49, "Ti": 1.7, "Se": -0.91}, "mean_basin_volumes_Å3": {"Ag": 20.1, "Ti": 9.7, "Se": 30.7}}, "structure": {"cell": {"a": 7.163, "c": 20.634}, "sites": [["Ag", "3a", 0, 0, 0], ["Ti", "3b", 0, 0, 0.5], ["Ti", "9d", 0.5, 0, 0.5], ["Se", "6c", 0, 0, 0.2402], ["Se", "18h", 0.1661, 0.8339, 0.5738]], "relaxed_in": "r²SCAN", "starting_structure": "a calculated one from the Alexandria database"}, "ground_state": {"method": "r²SCAN", "program": "our DFT code", "energy_above_hull_meV_per_atom": 36, "magnetic_order": "ferromagnetic", "kind_of_order_is_decided_in_this_method": false}, "notes_on_the_results": {"notes": ["The remaining notes are on the crystal's structure and ground state.", "The magnetic order is undecided, since the lowest states are too close to rank with confidence. DFT often gives a metal weak moments that the real one lacks, so this one's may not be real."]}, "run_times": {"this_property": ["Our DFT code, r²SCAN single point with Bader charges (13 atoms, 400 k-points, spin-polarised): 48 s on 16 vCPUs (AMD EPYC)."]}}